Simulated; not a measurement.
{"formula": "NbCo2Ir", "space_group": "Cmcm", "property": "magnetocrystalline anisotropy and orbital moments", "method": {"name": "r²SCAN with spin–orbit coupling, in the projected form, by second variation, summed by tetrahedra, without the spins' canting", "program": "dft", "known_error": "On 20 ferromagnetic metals in our tests, given their measured structures and orders, it had the measured easy direction for 16 and the anisotropy constant within a factor of two for 10, but another order can reverse its sign. r²SCAN has no unique form for spins that can tilt. On 60 random magnets with small cells, in the DFT code but with smearing, older PAW data and coarser k-meshes, the spin–orbit part in its multicollinear form, which we trust less, differed from the projected form's by a median of 21%, and had the other sign for 6."}, "notes": ["With so heavy an element, second variation can be a third off a self-consistent result.", "The anisotropy is for 0 K, and includes the dipolar energy. We haven't tested the orbital moments against measurements.", "The remaining notes are on the crystal's structure and ground state.", "r²SCAN puts the magnetic metals Cr, Fe and Co too low in energy beside many of their compounds, so one that has been made can seem unstable, most of all where that element is among its competing phases.", "r²SCAN can give a metal moments that are too large, or that the real one lacks, and can choose the wrong order."], "values": {"anisotropy_constant_MJ_per_m3": 0.54, "anisotropy_energy_meV_per_magnetic_atom": 0.089, "easy_axis": "b", "hard_axis": "a", "direction_is_clear_of_the_k_point_error": true, "orbital_moments_μB": {"spins along b": {"Co": 0.065}, "spins along c": {"Co": 0.066}}}, "structure": {"cell": {"a": 5.397, "b": 9.097, "c": 4.303}, "sites": [["Nb", "4c", 0, 0.1633, 0.25], ["Co", "8g", 0.241, 0.4184, 0.25], ["Ir", "4c", 0, 0.6585, 0.25]], "relaxed_in": "r²SCAN", "starting_structure": "a calculated one from the Open Quantum Materials Database"}, "ground_state": {"method": "r²SCAN", "program": "dft", "energy_above_hull_meV_per_atom": 13, "magnetic_order": "antiferromagnetic"}, "notes_on_the_results": {"notes": ["In the calculated order, spins are opposed in all of the Co–Co pairs at 2.61 Å and in all at 2.80 Å. The real crystal's pattern can be another.", "Spin–orbit coupling is added to the collinear state by second variation. In r²SCAN the spin moments within atomic spheres are Co ±1.41 μB.", "The easiest direction is b. Spins along c cost 0.089 meV per magnetic atom more, and along a, the hardest, 0.383. The barrier between the first two is K = 0.54 MJ/m³, to within about 0.09 from the k-points and how they are summed.", "In meV per magnetic atom, the energy along c less that along b is made of +0.114 from spin–orbit coupling in second variation with smearing, −0.029 from removing the smearing and +0.004 from the dipolar fields between the atoms (without a sample's shape). Half the change in each element's spin–orbit energy is Nb +0.005, Co +0.087, Ir +0.031. That splits what two elements cause together equally between them, and would add up to the first part if second order were exact.", "Orbital moments are means over a site's atoms, projected on orthogonalised (Löwdin) atomic orbitals, in second variation, and positive where parallel to the atom's spin.", "The dipolar part is summed over the spin density of the run without spin–orbit coupling. It leaves out each atom's field on itself, taking an atom to be all the points that lie nearest to it.", "In its projected form, r²SCAN sees the spin density only along the direction that is being tested, so a tilt of the spins away from that direction has no exchange field. Symmetry lets the spins cant when they lie along some of these directions. The projected form leaves out the energy of that canting, which can exceed the whole anisotropy, and reverse its sign.", "The finest k-mesh has 5,832 points. The directions' energies are summed on it by tetrahedra, which have no smearing but converge more slowly with the k-mesh. The density, the spin and orbital moments and the elements' shares have a Gaussian smearing of 0.1 eV. The PAW data and the cutoff, of 627 eV, are the defaults of the DFT code."]}, "run_times": {"this_property": ["r²SCAN single point (16 atoms, 216 k-points, spin-polarised): 1.8 min on 8 vCPUs (Intel Xeon).", "NumPy and SciPy, dipolar sum over the spin density: 12 s on 8 vCPUs (Intel Xeon).", "r²SCAN single point with force-theorem magnetic anisotropy, continued from the converged state, 2 runs (16 atoms, 216 k-points, spin-polarised): 11 min (1,728-point k-mesh for the non-self-consistent bands) and 25 min (5,832-point k-mesh for the non-self-consistent bands) on 8 vCPUs (Intel Xeon).", "Together these used 5.0 vCPU-hours."]}}